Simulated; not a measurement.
{"formula": "La8SnBi5", "space_group": "I-4", "property": "a calculation that gave no result", "of": {"calculation": "the spins' linear response", "settings": {"transition": "Curie", "functional": "r2SCAN"}}, "method": {"name": "the spins' linear response, for the crystal as relaxed in r²SCAN+rVV10", "program": "dft"}, "caution": "The crystal's structure or ground state is in some doubt; see the notes after the results.", "structure": {"cell": {"a": 9.84, "c": 9.865}, "sites": [["La", "8g", 0.0693, 0.178, 0.3015], ["La", "8g", 0.0704, 0.3155, 0.9465], ["Sn", "2a", 0, 0, 0], ["Bi", "2c", 0, 0.5, 0.25], ["Bi", "8g", 0.1234, 0.2509, 0.6237]], "relaxed_in": "r²SCAN+rVV10", "starting_structure": "a calculated one from the Alexandria database"}, "ground_state": {"method": "r²SCAN+rVV10", "program": "dft", "energy_above_hull_meV_per_atom": 11, "magnetic_order": "ferromagnetic"}, "notes_on_the_results": {"notes": ["The calculation in r²SCAN gave no ordering temperature. The response couldn't be completed, as happens where a moment dies on the finer mesh or the state is unstable, so there are no values.", "The remaining notes are on the crystal's structure and ground state.", "DFT often gives a metal weak moments that the real one lacks, so this one's may not be real."]}, "run_times": {"this_calculation": ["r²SCAN single point (14 atoms, 32 k-points, spin-polarised, light settings): 30 s on 4 vCPUs (AMD EPYC).", "r²SCAN single point with exchange couplings, stopped by an error (14 atoms, 6×6×6 k-mesh, spin-polarised): 4.8 min on 16 vCPUs (AMD EPYC).", "Together these used 80 vCPU-minutes."]}}